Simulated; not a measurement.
{"formula": "AlAsTe", "space_group": "P2_13", "property": "refractive index and optical absorption", "method": {"name": "r²SCAN by independent particles, moved to HSE06's gap, without excitons, local fields, phonons or spin–orbit coupling", "program": "dft", "known_error": "In our tests on 54 crystals with direct gaps over 1.2 eV, it missed the refractive index measured below the gap by 3% on average, while Abbe numbers were about a quarter too high, and absorption near the edge was often only half the measured."}, "notes": ["If p, d or f levels of Te form a band edge, spin–orbit coupling mixes them, which can brighten a weak or forbidden transition, though not one that parity forbids."], "caution": "Some of these results are doubtful; see the notes after them.", "values": {"refractive_index_at_long_wavelengths": 3.73, "electronic_permittivity": 13.9, "refractive_index_at_589_nm": 4.99, "abbe_number": null, "onset_of_direct_absorption_at_1_per_μm_eV": 1.93, "onset_above_band_gap_eV": 1.03, "onset_of_direct_absorption_at_10_per_μm_eV": 2.18, "direct_absorption_at_589_nm_per_μm": 4.4, "efficiency_of_an_ideal_solar_cell_0.5_μm_thick_by_direct_absorption_percent": 8.8}, "structure": {"cell": {"a": 6.513}, "sites": [["Al", "4a", 0.2771, 0.2771, 0.2771], ["As", "4a", 0.8648, 0.8648, 0.8648], ["Te", "4a", 0.635, 0.635, 0.635]], "relaxed_in": "r²SCAN", "starting_structure": "a calculated one from the Alexandria database"}, "ground_state": {"method": "r²SCAN", "program": "dft", "energy_above_hull_meV_per_atom": 92, "magnetic_order": "none"}, "notes_on_the_results": {"notes": ["Every transition is moved up by 0.35 eV, which makes the least direct gap 1.69 eV, as in HSE06. The band gap in HSE06 is 0.90 eV, and without phonons nothing is absorbed between the two.", "The transition across r²SCAN's least direct gap, at Γ, is forbidden or nearly so: its Kane energy 2|p|²/m is under 0.01 eV. The first transition at that point whose mean Kane energy is 1 eV or more lies 0.93 eV higher.", "Up to 9 eV, the mean ε₂, smoothed by 0.1 eV, has peaks of 22 at 3.3 eV, 23 at 3.9 eV and 15 at 5.9 eV.", "Light of 589 nm lies above the direct gap, so the index there is the real part of a complex one, which we haven't tested and which can change fast with the wavelength. The index rises by 0.3757 from 656 to 486 nm, for an Abbe number of 10.7, which doesn't count, since the crystal absorbs at or near those wavelengths.", "Sunlight (AM1.5G) offers 52.1 mA/cm² above the band gap of 0.90 eV, of which a film 500 nm thick on a mirror, with no reflection at its front, absorbs 16.4 by direct transitions. With only the radiative loss of a perfect absorber with that gap, a film's efficiency would be 8.8%. With so indirect a gap a real film also absorbs with a phonon's help, as silicon does, and could be far more efficient.", "The onsets share the error of HSE06's gap. In our tests on 27 semiconductors to which it gave under 1 eV, HSE06 missed the measured gap by 0.2 eV on average.", "The remaining notes are on the crystal's structure and ground state.", "Without spin–orbit coupling, a narrow gap in r²SCAN of a compound of Sb, Te, Hg or Tl can be too wide as well as too narrow."]}, "run_times": {"this_property": ["HSE06 single point with band energies (12 atoms, 54 k-points, bands at 3 k-points): 30 s on 16 vCPUs (AMD EPYC).", "r²SCAN single point with independent-particle optics (12 atoms, 128 k-points, 120 bands, k·p interpolation between the k-points): 38 s on 4 vCPUs (AMD EPYC).", "r²SCAN single point with independent-particle optics (12 atoms, 128 k-points, 1 k-point for the optics, 18 empty bands): 14 s on 4 vCPUs (AMD EPYC).", "Together these used 11 vCPU-minutes."]}}